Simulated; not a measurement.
{"formula": "Be2(AsO4)(OH)·2H2O", "space_group": "P2_1/c", "property": "lattice thermal conductivity", "of": {"temperature_K": 600}, "method": {"name": "the phonons' Boltzmann equation with three-phonon, four-phonon and isotope scattering, and wave-like tunnelling between branches, on forces from r²SCAN+rVV10", "program": "The DFT code, phono3py 4.13 and FourPhonon 1.3, with our own scripts for the force constants", "known_error": "In our tests near 300 K, some in PBEsol, crystals that were too anharmonic for this method or had imaginary modes came out at 0.3 to 4 times the measured value."}, "notes": ["An element's sites are numbered in the order in which the structure lists them.", "Wavevectors q are in the reciprocal axes of the conventional cell.", "The remaining notes are on the crystal's structure and ground state.", "The gap in r²SCAN+rVV10 is typically 20 to 30% too narrow, by our tests."], "caution": "Some of these results are doubtful; see the notes after them.", "structure": {"cell": {"a": 6.441, "b": 11.032, "c": 9.048, "beta": 117.18}, "sites": [["Be", "4e", 0.0806, 0.1949, 0.0515], ["Be", "4e", 0.3195, 0.0774, 0.6257], ["H", "4e", 0.2059, 0.0189, 0.9858], ["H", "4e", 0.2177, 0.1891, 0.7785], ["H", "4e", 0.3008, 0.6585, 0.759], ["H", "4e", 0.3186, 0.5422, 0.8691], ["H", "4e", 0.4258, 0.0854, 0.1246], ["As", "4e", 0.0771, 0.6153, 0.2057], ["O", "4e", 0.0793, 0.7425, 0.6387], ["O", "4e", 0.086, 0.6171, 0.3945], ["O", "4e", 0.1693, 0.0456, 0.4292], ["O", "4e", 0.222, 0.1969, 0.6738], ["O", "4e", 0.2683, 0.1001, 0.0307], ["O", "4e", 0.319, 0.5403, 0.2326], ["O", "4e", 0.4114, 0.5993, 0.8383]], "relaxed_in": "r²SCAN+rVV10", "starting_structure": "a measured one from the Crystallography Open Database"}, "values": {"conductivity_W_per_m_K": null}, "ground_state": {"method": "r²SCAN+rVV10", "program": "dft", "energy_above_hull_meV_per_atom": 0, "magnetic_order": "none"}, "notes_on_the_results": {"notes": ["The conductivity isn't settled, since the calculation gives its phonons a mean width of 65.6% of their frequencies, counting none as over 100%, which is too wide for the method, whose limit is 8%. That width may be the method's error, since the crystal has stiff bonds, with phonons up to 3763 cm⁻¹, and where such bonds swing, as in a molecular ion, this method can overstate four-phonon scattering. Without four-phonon scattering, whose calculated rates are unsure once they are so high, the mean width would be 5.7%. The fitted force constants give no imaginary phonon.", "The mesh of phonons is too coarse for it. Much of the heat would pass by tunnelling between modes, which this method overestimates in a crystal of weakly bound layers, chains or molecules. The solution itself came to 1.36 W/(m K), as a mean over directions. That and the figures below may be far off, and count as no values. In our tests, crystals that were too anharmonic mostly came out at 0.4 to 0.9 times their measured conductivities, but CuI at 4 times. The force constants were fitted to the forces in 70 randomly displaced supercells, with Born charges found by perturbation theory with r²SCAN.", "By direction, the solution came to 1.24 W/(m K) along a, 1.36 along b and 1.38 along c, and its principal values are 1.22, 1.36 and 1.49. The lowest lies 13° from a. The lowest isn't settled, since much of it is tunnelling between modes, which this method overestimates across weakly bound layers or chains.", "The heat capacity is 3.18 MJ/(m³ K). In displacements as large as classical thermal motion's, the cubic forces are 25% of the harmonic ones. The strongest bonds set that figure, which says little of a loosely held atom. Over all the modes, most of which carry little heat, the phonons' widths are on average 65.6% of their frequencies, and would be 5.7% without four-phonon scattering. Four-phonon collisions make 79% of the scattering of those that carry the heat.", "Half of the heat is carried by phonons below 42 cm⁻¹, and nine tenths below 232, in a spectrum that reaches 3763 and whose widest gap runs from 1700 to 3122. Half is carried by free paths of over 1.7 nm, in modes that hold 0.08% of the heat capacity. Half is carried by phonons that are faster than 3.5 km/s, and half by those that live longer than 0.52 ps. These medians follow whichever modes still carry the heat, so more scattering can raise them.", "By frequency, in steps of 100 cm⁻¹ from zero, the shares of the heat are 77, 9, 5, 1, 0, 0, 1 and 1%, with 4% above 800. By branch, counted from the lowest at each wavevector, the first 6 carry 22, 19, 29, 3, 1 and 1%, and the other 174 together 25%.", "These are the 8 modes with the largest shares of the heat on this mesh of 75 wavevectors, each with its number of equivalent wavevectors, its frequency, speed and lifetime, and their joint share: branch 3 at q = (0, 0, 1/5), ×2, 42 cm⁻¹, 4.7 km/s, 3.1 ps, 26.9%; branch 1 at q = (0, 0, 1/5), ×2, 28 cm⁻¹, 3.5 km/s, 2.4 ps, 11.9%; branch 2 at q = (0, 0, 1/5), ×2, 32 cm⁻¹, 3.6 km/s, 1.4 ps, 7.0%; branch 2 at q = (1/5, 0, −1/5), ×2, 35 cm⁻¹, 3.9 km/s, 0.78 ps, 6.2%; branch 4 at q = (0, 1/3, 0), ×2, 59 cm⁻¹, 5.0 km/s, 0.18 ps, 2.6%; branch 2 at q = (0, 1/3, 0), ×2, 40 cm⁻¹, 4.0 km/s, 0.23 ps, 2.1%; branch 1 at q = (0, 1/3, 1/5), ×4, 36 cm⁻¹, 2.9 km/s, 0.24 ps, 1.8%; branch 1 at q = (1/5, 0, −1/5), ×2, 34 cm⁻¹, 2.8 km/s, 0.40 ps, 1.7%. The modes nearest Γ also stand for the longer waves that the mesh misses, so their shares, and those of the lowest frequencies, depend on the mesh. The four-phonon rates are sampled at random, so the lifetime and share of a mode that is scattered mostly that way can be far off.", "It would be 52% higher without four-phonon scattering, the same with one isotope of each element, and the same by relaxation times. Tunnelling between modes gives 95% of it, or 1.3 W/(m K), which is left out of the shares of the heat above. In grains of 100 nm, whose walls scatter every phonon, it is 1.35 W/(m K), or 99% as much. That includes 1.3 W/(m K) of tunnelling, which was calculated again with the walls' scattering added to the modes' widths. Of the heat in those grains, tunnelling aside, half is carried below 42 cm⁻¹ and nine tenths below 245, and the lowest three branches carry 69%. Tunnelling isn't calculated again for the mean values without four-phonon scattering and with one isotope of each element, but is held at 1.3 W/(m K).", "By the fitted force constants, the lowest optical mode at Γ is 66 cm⁻¹, with 61% of its kinetic energy on O (25% on O7 and 13% on O1) and 33% on As; and the lowest mode of the waves that double the cell, at q = (1/2, 0, 0), is 33 cm⁻¹, with 57% of its kinetic energy on O (20% on O1) and 33% on As. Under 40 cm⁻¹ the fit can be off by tens of cm⁻¹, and can hide a weak instability. A mode can be low because its atoms are heavy, so these shares needn't show which atom is held most loosely.", "At 600 K its phonons are strongly damped. Heat then also shifts their frequencies, which is left out, and can change the value by a third or more. The widths and the four-phonon share may be too high, and the conductivity too low, since the crystal has stiff bonds, with phonons up to 3763 cm⁻¹, and where such bonds swing, as in a molecular ion, this method can overstate four-phonon scattering. Hydrogen's zero-point motion is large, and its effect on the force constants is left out. In our test, r²SCAN gave LiH 1.5 times its measured conductivity, and NaH 3 times a pressed pellet's.", "A separate calculation of its harmonic spectrum, by frozen waves, found no imaginary mode at its own wavevectors."]}, "run_times": {"this_property": ["Drawing of randomly displaced supercells: 10 s on 4 vCPUs (AMD EPYC).", "r²SCAN+rVV10 single point, 74 runs: from 5 s (180 atoms, 1 k-point) to 77 s (300 atoms, 4 k-points) on 16 vCPUs, summing to 35 min.", "r²SCAN DFPT permittivity and Born charges with their ground state (60 atoms, 20 k-points, further k-points of its own for the field's response): 28 s on 16 vCPUs (AMD EPYC).", "phono3py and FourPhonon, phonon Boltzmann transport with three-phonon scattering and randomly sampled four-phonon processes, after a fit of force constants to given forces (60 atoms, 75 three-phonon q-points): 26 min on 32 vCPUs (AMD EPYC).", "Together these used 23 vCPU-hours."]}}